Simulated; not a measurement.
{"formula": "C12H8F3N3O", "space_group": "P-1", "property": "orbital make-up of the electronic states", "method": {"name": "r²SCAN+rVV10, with Löwdin's projections of the states", "program": "our DFT code", "known_error": "In our tests on 61 crystals, our DFT code and VASP agreed within 0.05 eV on a centre and 1 point on a share nine times in ten, but another choice of orbitals often changes a share by 10 to 60% of itself, and typically moves a centre by 0.1 eV, or by 0.3 for an early metal's d and 0.7 for a metal's p."}, "notes": ["Our DFT code projects the states on free atoms' orbitals, made orthogonal by Löwdin's method, and our own script averages over energy, so counts and shares are approximate.", "A shell's centre is the mean energy of the middle 80% of its filled states, over all its element's atoms, and its marks are the means around their 10% and 90% points. Its count includes its share of the bonds, so a formally empty shell has one too.", "Energies are from the valence-band top, and states are counted down to −12 eV. A shell may have gaps between its marks, so its centre is a mean and needn't be a level. Weight in a distant band can pull a mark far out, and the centre too.", "The shares of the highest filled and the lowest empty state are means over any states that are degenerate with them. Those within 0.3 eV can differ, since a flatter band nearby can outweigh that state.", "The rest of the states lies in shells that aren't named, such as most elements' outer s, or in no orbital, as between the atoms.", "The remaining notes are on the crystal's structure and ground state.", "In a crystal of molecules, the gap in r²SCAN+rVV10 was typically 35 to 45% narrower than by G₀W₀ in our tests."], "caution": "Some of these results are doubtful; see the notes after them.", "structure": {"cell": {"a": 5.845, "b": 7.312, "c": 13.097, "alpha": 79.22, "beta": 86.43, "gamma": 68.96}, "sites": [["C", "2i", 0.0092, 0.01, 0.2089], ["C", "2i", 0.0216, 0.5259, 0.2248], ["C", "2i", 0.0795, 0.908, 0.3089], ["C", "2i", 0.0984, 0.1164, 0.6187], ["C", "2i", 0.1771, 0.5928, 0.6396], ["C", "2i", 0.1789, 0.7047, 0.5319], ["C", "2i", 0.1964, 0.3938, 0.8324], ["C", "2i", 0.2366, 0.9092, 0.8198], ["C", "2i", 0.3078, 0.8117, 0.9296], ["C", "2i", 0.346, 0.0326, 0.6476], ["C", "2i", 0.3945, 0.5117, 0.6968], ["C", "2i", 0.4142, 0.93, 0.7472], ["H", "2i", 0.1485, 0.0224, 0.1525], ["H", "2i", 0.18, 0.2534, 0.4754], ["H", "2i", 0.1887, 0.544, 0.1916], ["H", "2i", 0.2016, 0.3136, 0.9112], ["H", "2i", 0.2706, 0.8436, 0.3301], ["H", "2i", 0.3935, 0.1357, 0.2319], ["H", "2i", 0.4835, 0.051, 0.5914], ["H", "2i", 0.4394, 0.4704, 0.3374], ["O", "2i", 0.3664, 0.7287, 0.4953], ["N", "2i", 0.0316, 0.4261, 0.3215], ["N", "2i", 0.0416, 0.2244, 0.5181], ["N", "2i", 0.405, 0.4117, 0.7936], ["F", "2i", 0.1655, 0.7087, 0.9731], ["F", "2i", 0.2865, 0.9479, 0.9908], ["F", "2i", 0.4579, 0.3137, 0.0614]], "relaxed_in": "r²SCAN+rVV10", "starting_structure": "a measured one from the Crystallography Open Database"}, "values": {"filled_shells": {"C 2p": {"electrons_per_atom": 2.6, "centre_eV": -5.15, "lower_mark_eV": -9.9, "upper_mark_eV": -0.9}, "H 1s": {"electrons_per_atom": 0.7, "centre_eV": -5.99, "lower_mark_eV": -10.0, "upper_mark_eV": -3.0}, "O 2p": {"electrons_per_atom": 4.6, "centre_eV": -3.01, "lower_mark_eV": -6.5, "upper_mark_eV": -0.5}, "N 2p": {"electrons_per_atom": 3.6, "centre_eV": -4.45, "lower_mark_eV": -9.8, "upper_mark_eV": -0.5}, "F 2p": {"electrons_per_atom": 5.2, "centre_eV": -5.79, "lower_mark_eV": -9.4, "upper_mark_eV": -3.8}}, "shares_within_0.3_eV_of_the_valence_band_top_percent": {"C 2p": 44, "N 2p": 34, "O 2p": 12, "H 1s": 2, "F 2p": 1, "the rest": 7}, "shares_within_0.3_eV_of_the_conduction_band_bottom_percent": {"C 2p": 51, "N 2p": 36, "O 2p": 9, "the rest": 3}, "shares_of_the_highest_filled_state_percent": {"C 2p": 42, "N 2p": 38, "O 2p": 10, "H 1s": 2, "F 2p": 1, "the rest": 8}, "shares_of_the_lowest_empty_state_percent": {"C 2p": 57, "N 2p": 29, "O 2p": 10, "the rest": 3}}, "ground_state": {"method": "r²SCAN+rVV10", "program": "our DFT code", "energy_above_hull_meV_per_atom": 288, "magnetic_order": "none"}, "notes_on_the_results": {"notes": ["What a shell has below the lowest energy that is counted, as in the 2s bands of N, O and F, is left out, so its count can be short. That limit may run through a band here, so the marks and centres of H 1s may depend on it.", "The remaining notes are on the crystal's structure and ground state.", "Its volume ends 5% smaller than in the measured structure from which it began. The calculation leaves out thermal and zero-point expansion."]}, "run_times": {"this_property": ["Our DFT code, r²SCAN+rVV10 single point with density of states (54 atoms, 60 k-points, 450-point k-mesh for the density of states): 3.6 min on 16 vCPUs (Intel Xeon)."]}}